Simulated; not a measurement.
{"formula": "C12H16N2O5", "space_group": "P-1", "property": "effective masses", "method": {"name": "r²SCAN+rVV10 without spin–orbit coupling or phonons, as the bare bands' conductivity masses, averaged over each edge's carriers at 300 K", "program": "The DFT code and BoltzTraP2 26.3.1"}, "notes": ["A carrier's mass is the harmonic mean over directions.", "The distance to the next band is the least at one k-point, among the states within 0.1 eV of the edge.", "A density-of-states mass gives the effective density of states at 300 K, and can lie under the conductivity mass where a band isn't parabolic.", "Values are capped at 50 mₑ. A heavier mass is only rough, and the interpolation's noise can make it far too light.", "Coordinates of k are in the reciprocal axes of the conventional cell.", "The remaining notes are on the crystal's structure and ground state.", "In a crystal of molecules, the gap in r²SCAN+rVV10 was typically 35 to 45% narrower than by G₀W₀ in our tests."], "caution": "Some of these results are doubtful; see the notes after them.", "values": {"electron_mass_mₑ": 3.1, "electron_masses_by_direction_mₑ": {"at 18° from b": 1.8, "at 18° from the normal to the bc plane": 2.6, "normal to the ab plane": "over 50"}, "electron_density_of_states_mass_mₑ": 4.8, "effective_density_of_conduction_states_at_300_K_per_cm3": 2.6e+20, "conduction_bottom_at": "zone-boundary point k = (0.5, 0, 0)", "distance_to_the_next_conduction_band_eV": 0.0, "hole_mass_mₑ": 30, "hole_masses_by_direction_mₑ": {"at 5° from [1−10]": 11, "at 8° from [110]": "over 50", "normal to the ab plane": "over 50"}, "hole_density_of_states_mass_mₑ": 13, "effective_density_of_valence_states_at_300_K_per_cm3": 1.2e+21, "valence_top_at": "Γ", "distance_to_the_next_valence_band_eV": 0.07}, "structure": {"cell": {"a": 4.905, "b": 5.129, "c": 23.793, "alpha": 91.39, "beta": 91.31, "gamma": 95.13}, "sites": [["C", "2i", 0.0514, 0.4329, 0.0988], ["C", "2i", 0.0636, 0.2411, 0.2932], ["C", "2i", 0.0609, 0.9013, 0.9807], ["C", "2i", 0.0867, 0.0111, 0.5271], ["C", "2i", 0.0772, 0.9779, 0.7978], ["C", "2i", 0.1122, 0.7757, 0.7538], ["C", "2i", 0.1394, 0.4082, 0.6698], ["C", "2i", 0.1486, 0.2179, 0.0626], ["C", "2i", 0.2361, 0.768, 0.5353], ["C", "2i", 0.3119, 0.5989, 0.7575], ["C", "2i", 0.3255, 0.4129, 0.7147], ["C", "2i", 0.4425, 0.7813, 0.5831], ["H", "2i", 0.0453, 0.959, 0.4372], ["H", "2i", 0.0888, 0.5998, 0.543], ["H", "2i", 0.1384, 0.7455, 0.0054], ["H", "2i", 0.1464, 0.2641, 0.6359], ["H", "2i", 0.1654, 0.6602, 0.1629], ["H", "2i", 0.2194, 0.1057, 0.2987], ["H", "2i", 0.2366, 0.9973, 0.9593], ["H", "2i", 0.2344, 0.184, 0.5264], ["H", "2i", 0.2191, 0.069, 0.0904], ["H", "2i", 0.272, 0.416, 0.3853], ["H", "2i", 0.2661, 0.194, 0.8621], ["H", "2i", 0.3341, 0.3026, 0.0424], ["H", "2i", 0.3386, 0.7135, 0.497], ["H", "2i", 0.4511, 0.6028, 0.7937], ["H", "2i", 0.4761, 0.9947, 0.8247], ["H", "2i", 0.4766, 0.2714, 0.7156], ["O", "2i", 0.1456, 0.9208, 0.199], ["O", "2i", 0.1587, 0.4619, 0.9101], ["O", "2i", 0.2236, 0.5022, 0.1415], ["O", "2i", 0.4063, 0.4202, 0.419], ["O", "2i", 0.4675, 0.9515, 0.6202], ["N", "2i", 0.0504, 0.4209, 0.334], ["N", "2i", 0.2862, 0.0457, 0.8334]], "relaxed_in": "r²SCAN+rVV10", "starting_structure": "a measured one from the Crystallography Open Database"}, "ground_state": {"method": "r²SCAN+rVV10", "program": "dft", "energy_above_hull_meV_per_atom": 138, "magnetic_order": "none"}, "notes_on_the_results": {"notes": ["Electrons, whose edge lies at the zone-boundary point k = (0.5, 0, 0): 1.75 mₑ at 18° from b, 2.56 at 18° from the normal to the bc plane and 1500 normal to the ab plane, with a harmonic mean of 3.11. Their density-of-states mass, with all bands and valleys, is 4.78 mₑ. Two bands meet at the edge, to within 5 meV.", "Holes, whose edge lies at Γ: 11.1 mₑ at 5° from [1−10], 120 at 8° from [110] and over 100000 normal to the ab plane, with a harmonic mean of 30.4. Their density-of-states mass, with all bands and valleys, is 12.9 mₑ. At the edge's own wavevector, the next band lies 0.09 eV lower. Among the states within 0.1 eV of the edge, that vertical distance falls to about 0.07 eV.", "HSE06 puts the valence top at zone-boundary point k = (0.5, −0.5, 0), so the holes' masses may differ from these.", "The remaining notes are on the crystal's structure and ground state.", "Its volume ends 7% smaller than in the measured structure from which it began. The calculation leaves out thermal and zero-point expansion."], "on_the_method": {"known_error": "We have no test on crystals of molecules or on bands as narrow as its electrons' and holes', whose masses depend strongly on the functional, and whose real carriers often hop as small polarons."}}, "run_times": {"this_property": ["r²SCAN+rVV10 single point with band energies, 6 runs (70 atoms, 25 k-points): from 11 s (bands at 1 k-point) to 2.0 min (bands at 320 k-points) on 16 vCPUs, summing to 5.3 min.", "BoltzTraP2, band interpolation and Boltzmann transport (70 atoms, 4 bands, 440 irreducible k-points): 3 s on 4 vCPUs (Intel Xeon).", "Together these used 85 vCPU-minutes."]}}